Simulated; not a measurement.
{"formula": "Pb2PtPuO6", "space_group": "C2/m", "property": "electric field gradients and quadrupole couplings", "method": {"name": "r²SCAN+U (U = 1 eV on Pu)", "program": "dft", "known_error": "In our tests on 74 crystals, none a known magnet or with a U, 83 quadrupole couplings lay typically 10% from the measured ones, but small ones can be far off, and in four salts with nearly degenerate d orbitals Fe's Mössbauer splittings were mostly 1.6 to 3 times too large."}, "notes": ["The gradients are for atoms at rest. Vzz is the tensor's principal value of largest size. A coupling is the size of eQVzz/h, for the isotope's tabulated quadrupole moment Q (Stone, IAEA, INDC(NDS)-0833, 2021). A site's number counts its element's sites in the structure's order.", "Spin–orbit coupling is left out, which can move the gradients at and beside Pb, Pt and Pu. In our tests it moved some heavy elements' by next to nothing, and Bi's in Bi₂Se₃ by over half.", "We haven't compared a gradient at Pb with measurement, so the known error doesn't cover it.", "The gradients are those of the magnetic state, whose order, uneven filling of the orbitals or slight distortion can give a site a gradient or an asymmetry that the structure's symmetry forbids. Where it makes a site's atoms differ, the largest is given. An NQR line leaves out the hyperfine field of that order, which would split it.", "The remaining notes are on the crystal's structure and ground state.", "r²SCAN+U can choose the wrong magnetic order, or give one to a crystal that really has none."], "caution": "Some of these results are doubtful; see the notes after them.", "values": {"sites": {"Pb": {"Vzz_1e21_V_per_m2": -16.1, "asymmetry": 0.29}, "Pt": {"Vzz_1e21_V_per_m2": null}, "Pu": {"Vzz_1e21_V_per_m2": null}, "O1": {"Vzz_1e21_V_per_m2": 3.77, "asymmetry": 0.23, "Vzz_axis": "towards a neighbouring Pu", "isotope": "17O", "quadrupole_coupling_size_MHz": 2.33, "highest_NQR_line_MHz": 0.692}, "O2": {"Vzz_1e21_V_per_m2": 7.1, "asymmetry": 0.38, "Vzz_axis": "towards a neighbouring Pt", "isotope": "17O", "quadrupole_coupling_size_MHz": 4.4, "highest_NQR_line_MHz": 1.28}}}, "structure": {"cell": {"a": 11.31, "b": 5.619, "c": 5.336, "beta": 113.8}, "sites": [["Pb", "4i", 0.2405, 0, 0.7104], ["Pt", "2a", 0, 0, 0], ["Pu", "2d", 0, 0.5, 0.5], ["O", "4i", 0.3329, 0, 0.2167], ["O", "8j", 0.0896, 0.2411, 0.284]], "relaxed_in": "r²SCAN+U (U = 1 eV on Pu)", "starting_structure": "a calculated one from the Alexandria database"}, "ground_state": {"method": "r²SCAN+U", "program": "dft", "energy_above_hull_meV_per_atom": 149, "magnetic_order": "antiferromagnetic"}, "notes_on_the_results": {"notes": ["In 10²¹ V/m², Vzz comes out as −15.5 (asymmetry 0.14) at Pt. That isn't given as a value, since it's what is left of large parts that cancel, on which our codes have disagreed.", "In 10²¹ V/m², Vzz comes out as −70.3 (asymmetry 0.60) at Pu. That isn't given as a value, since the f shell may be partly filled, and this calculation can't be relied on for which of its orbitals are filled.", "By Löwdin's projections, O1's p orbital along the axis of Vzz holds 1.47 electrons, and the two across it 1.60 each on average; O2's p orbital along the axis of Vzz holds 1.54 electrons, and the two across it 1.69 each on average. These counts move charge from anions to cations, so they compare only between sites with like neighbours, and to about 0.03 electron. In our tests an imbalance of under 0.2 electron followed the gradient poorly.", "At Pb, a coarser mesh of k-points may change the gradient by up to a quarter, or by 0.04 × 10²¹ V/m² where it is small.", "The remaining notes are on the crystal's structure and ground state.", "The ground state's moments on plutonium are the spins alone, without the orbital moments that spin–orbit coupling brings. The real moments on plutonium, and their order, may be quite different, or they may vanish.", "In its magnetic order, a distortion shifts atoms by up to 0.01 Å, which is averaged out in the structure that is given.", "The electrons with a U may settle in several states, and this is the lowest that a search found in this cell.", "The crystal comes out as a metal with its U, which suits insulators: a U favours moments, and an order of charges or orbitals that would open a gap can be missed.", "Spin–orbit coupling takes the ground state's density of states at the Fermi level from 0.11 to 0.18 per eV per atom."]}, "run_times": {"this_property": ["r²SCAN+U single point with electric field gradients, 2 runs (20 atoms, spin-polarised): 3.8 min (320 k-points) and 8.8 min (648 k-points) on 16 vCPUs (Intel Xeon).", "r²SCAN+U single point (20 atoms, 300 k-points, spin-polarised): 5.2 min on 16 vCPUs (Intel Xeon).", "Together these used 4.7 vCPU-hours."]}}